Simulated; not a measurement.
{"formula": "LiTaO3", "space_group": "Pnma", "property": "point defect", "of": {"defect": "O vacancy", "site": ["O", "4c", 0.3917, 0.25, 0.6924]}, "method": {"name": "HSE06 supercell at one k-point, with the atoms held where r²SCAN left them after a search in PBEsol, and corrected for its size", "program": "VASP 6.6.1, with our DFT code for the band gap and the permittivities, and pydefect 0.10.1 for the correction", "known_error": "Seven anion vacancies' levels were 0.5 eV from measured ones on average."}, "notes": ["VASP then ran HSE06 on four of the defect's structures and on the perfect cell, with the atoms held. Those are the states that were stable in r²SCAN or might become so, and the hybrid hasn't tested any other charge. The valence-band top is the perfect cell's highest level, moved by r²SCAN's step from its k-point to the true top, and the gap of 4.2 eV is HSE06's by our DFT code. These values leave out spin–orbit coupling, which hardly changes the ground state's gap.", "In such a compound of Ta, HSE06's gap may be too wide as well as too narrow, and the levels' depths err with it.", "The remaining notes are on the crystal's structure and ground state.", "In a wide-gap oxide of Ti, V, Nb, Ta, Mo or W, the gap in r²SCAN is typically 0 to 15% below the measured edge of absorption, by our tests."], "caution": "Some of these results are doubtful; see the notes after them.", "values": {"host_band_gap_eV": 4.24, "stable_charges": null, "transition_levels": [{"charges": "+2/+1", "above_valence_band_eV": null, "below_conduction_band_eV": null}, {"charges": "+1/0", "above_valence_band_eV": null, "below_conduction_band_eV": null}]}, "structure": {"cell": {"a": 5.076, "b": 8.499, "c": 4.702}, "sites": [["Li", "4a", 0, 0, 0], ["Ta", "4c", 0.0564, 0.25, 0.4431], ["O", "4c", 0.3917, 0.25, 0.6924], ["O", "8d", 0.2022, 0.6023, 0.7068]], "relaxed_in": "r²SCAN", "starting_structure": "a calculated one from the Materials Project"}, "ground_state": {"method": "r²SCAN", "program": "our DFT code", "energy_above_hull_meV_per_atom": 111, "magnetic_order": "none"}, "notes_on_the_results": {"notes": ["Charges from +2 to 0 were calculated, in a supercell of 80 atoms whose images lie 9.9 Å apart. There, at one mean-value k-point, away from Γ, VASP relaxed seven defect structures with PBEsol, and then, with r²SCAN, the best at each charge that the defect held. A relaxation stops, often at its first step in the second functional, once it is predicted to gain under 4 meV more in the first or 8 meV in the second, and that gain is counted. One that runs out of steps may have up to 50 meV left. The size correction (after Kumagai and Oba) uses a static permittivity of 19 to 76 by axis. Of two sites it is on the one that is lowest at a charge of +2, by 0.33 eV in PBEsol. Its other charges were started only there, and on another site its levels may differ.", "As the Fermi level rises through the gap, the defect's charge seems to go from +2 to +1, then 0. (+2/+1) isn't settled: at a charge of +1, the study in r²SCAN, with self-interaction taken out, traps its electron, and the hybrid binds it less than that study does, and by under 0.6 eV if at all, on a structure from that study. Whatever that state's energy, the charges +2 and 0 cross 4.04 eV above the valence-band top and 0.20 eV below the conduction-band bottom. (+1/0) isn't settled: at a charge of +1, the study in r²SCAN, with self-interaction taken out, traps its electron, and the hybrid binds it less than that study does, and by under 0.6 eV if at all, on a structure from that study. The charge of 0 may not be stable at all, since the state at a charge of +1 may lie lower. No negative state was found to be stable in the gap.", "Counting from the valence-band top, the study from r²SCAN's energies, in the same gap, has (+2/+1) at 3.77 eV; (+1/0) unsettled at 4.06 eV. That study's energy at a charge of +1 isn't plain r²SCAN's, whose self-interaction tends to spread a carrier. The trapped electron's energy is taken from its orbital, as calculated in the same structure without that carrier.", "At a charge of +2, its 2 nearest Ta (at first 1.91 to 2.07 Å away) move about 0.3 Å outwards. At a charge of 0, its 2 nearest Ta (at first 1.91 to 2.07 Å away) move by under 0.05 Å on average.", "With self-interaction taken out, the study in r²SCAN traps an electron 0.47 eV from the conduction-band bottom, at a charge of +1. Methods can differ by half an eV or more on such a carrier, even on one structure.", "No run was made at a negative charge, since the search stops where PBEsol shows no level of the defect's own for more electrons, so such a state isn't ruled out.", "These further numbers aren't settled. A state at a charge of +1 isn't counted, since a carrier is bound less than in r²SCAN with its self-interaction taken out. If it is counted, then by HSE06's own states, at +2, +1 and 0, (+2/+1) lies 0.29 eV below the conduction-band bottom, and (+1/0) lies 0.10 eV below the conduction-band bottom.", "The remaining notes are on the crystal's structure and ground state.", "The crystal lies 111 meV per atom above another structure of this formula, a measured one (COD 2101846) in space group R3c."]}, "run_times": {"this_property": ["Our DFT code, r²SCAN single point (20 atoms, 48 k-points): 11 s on 4 vCPUs (AMD EPYC).", "Our DFT code, HSE06 single point (20 atoms, 32 k-points): 26 s on 16 vCPUs (AMD EPYC).", "Our DFT code, r²SCAN single point with band energies (20 atoms, 108 k-points, bands at 4 k-points): 16 s on 4 vCPUs (Intel Xeon Platinum 8488C).", "Our DFT code, r²SCAN DFPT Γ-point phonons, permittivity and Born charges with their ground state (20 atoms, 48 k-points, 192-point k-mesh for the field's response in a reduced basis): 4.0 min on 16 vCPUs (AMD EPYC).", "pydefect, finite-size charge corrections, 16 runs: 2 to 7 s each on 4 vCPUs, summing to 45 s.", "Its runs, timed or not, include those on the perfect crystal, and the semilocal search for the defect's structures."]}}